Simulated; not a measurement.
{"step": "SiF2I2* → SiF2I* + I*", "face": "NiSi(010)", "about": "Part of a network of reactions for the thermal atomic layer deposition of NiSi on itself. The slab was cut from the crystal at rev-vdW-DF2's lattice (a = 5.156, b = 3.364, c = 5.600 Å), and is 6.7 Å thick, with its lowest 40% of atoms held and Ni and Si outermost. In rev-vdW-DF2 its surface energy is 16% above that of the lowest face that was tried, (111), at chemical potentials midway between those of the film's equilibria with its two neighbouring solids. In rev-vdW-DF2's tests of this slab with Cl, CO and an adatom, a finer k-mesh than the energies' moved an energy of adsorption by up to 0.01 eV (0.9%), a wider cell (where the site was the same) by 0.05 eV (3.9%), and more held layers by 0.03 eV (2.3%), where the percentages are of those energies' mean size. Large adsorbates in the wide cell also shift the top atoms sideways, by up to 0.5 Å, which those tests don't cover. ", "method": "Plane-wave PAW DFT in our DFT code. rev-vdW-DF2 made the structures and vibrations, from starts that learned potentials proposed, and r²SCAN+rVV10, optB88-vdW and RPBE are single points on those structures. optB88-vdW is close kin to rev-vdW-DF2, so their agreement shows little, and RPBE has no dispersion, so it binds large fragments too weakly. A star marks what is adsorbed. Each fragment is alone in its cell on a clean face, where a film that grows is crowded and rough. Energies are electronic, with no zero-point energy unless they say so. The slab is Ni40Si40, with its lowest 32 atoms held, in a cell of 1.16 nm² by 25 Å, with a dipole correction. Its k-mesh is 2×2 shifted for structures and 3×3 shifted for energies, which are extrapolated from a Gaussian smearing of 0.2 eV. Each energy had a search for lower electronic states. rev-vdW-DF2's also tested for a magnet, and the other methods have spin only where it found one. Wavenumbers are with the slab held still, so by the reduced mass the stretch of a bond to one of its atoms is too low, by up to about half where that atom is much the lighter. Reactants and products are each at their lowest found, and apart, from runs that aren't among those timed here. For a metal complex that any cycle doses, a whole silane, H2, O2, O3 and N2O, that is only among the forms in which it lands from the gas. Free molecules and solids were relaxed in rev-vdW-DF2 too, in cells and meshes of their own, and each method has one cutoff for them and the slab. Atoms count as bonded within 1.22 times the sum of their covalent radii plus 0.1 Å, and hollows of different stacking aren't told apart.", "search": "The learned potential PET-MAD began 18 scans and 40 guesses with the bonds half made, and refined the lowest, which it also tried at 24 other places. Another learned potential climbed from 32 copies of the lowest tops. DFT tried 4 of the lowest paths, and a lower one may exist. Moves between sites and conformers are taken to be faster than the step. One calculator jumped between all these structures, which is the likely cause of any warning on its trajectory's energy.", "known_errors": ["Against 15 barriers of small molecules on Ru, Rh, Ir and NiAl, derived from measurements (three are those of functionals that match molecular beams, one of them RPBE), the mean absolute error was 0.41 eV (46% of the mean size) in rev-vdW-DF2, 0.50 (55%) in r²SCAN+rVV10, 0.35 (39%) in optB88-vdW and 0.16 (18%) in RPBE. On average rev-vdW-DF2 put the 7 from the gas 0.56 eV (77%) too low, the 5 splittings on the surface 0.29 eV (31%) too low and the 3 recombinations 0.28 eV (22%) too high. In rev-vdW-DF2, 29 differences between them of over 0.2 eV (0.87 on average) were 58% off, and 86% had the right sign. So rev-vdW-DF2 missed our pass mark (0.2 eV and 25%, with differences under 50% off and 85% right in sign). RPBE met it. Trends between faces are barely tested. No measured case had a halogen, a precursor or a large ligand, or was on Mo or a silicide.", "A random 162 steps were searched again on PET-MAD alone, about three times as hard and from another seed. In rev-vdW-DF2 its top was over 0.1 eV lower (about 14% of a typical barrier) in 24, and that much higher in 11. Only 10 of the lower ones were converged saddles that lead to the products, and those were at most 0.5 eV lower.", "As a test of the program alone, VASP made r²SCAN+rVV10 single points on the same structures for 1099 steps of smaller fragments without spin. Its barriers differed from our DFT code's by a mean 0.004 eV (0.6% of their mean size), and by at most 0.03."], "outcome": "The top is a saddle that was converged on DFT's forces, with a negative curvature along its mode. DFT relaxations from its two sides gave the structures before and after it. Those could stop at 0.05 eV/Å, so either may be a shelf and no true minimum.", "top_above_the_reactants_eV": {"rev-vdW-DF2": 0.11, "r²SCAN+rVV10": 0.13, "optB88-vdW": 0.09, "RPBE": 0.19, "range": "0.10 eV, 77% of their mean size (0.04 eV without RPBE)"}, "top_above_the_free_molecule_eV": {"rev-vdW-DF2": -0.53, "r²SCAN+rVV10": -0.55, "optB88-vdW": -0.58, "RPBE": 0.57, "range": "1.15 eV, 206% of their mean size (0.05 eV without RPBE)", "signs": "differ, but only by RPBE's"}, "reaction_energy_eV": {"rev-vdW-DF2": -1.45, "r²SCAN+rVV10": -1.67, "optB88-vdW": -1.43, "RPBE": -1.28, "range": "0.39 eV, 27% of their mean size (0.24 eV without RPBE)", "signs": "agree"}, "rates": {"about": "By transition-state theory, at kT/h over the highest in free energy of the top and the two sides, with no tunnelling, diffusion or count of equivalent paths. Where two fragments meet, a constant is per site, and is to be multiplied by both coverages. The adsorbate's atoms vibrate harmonically on a rigid slab, with imaginary modes and those under 50 cm⁻¹ raised to that, which understates the entropy of what is loosely bound.", "°C": [200, 300, 400], "forward": {"rev-vdW-DF2_zero_point_change_to_the_top_eV": -0.01, "rev-vdW-DF2_prefactor_over_the_top_at_300_°C_per_s": "2.1e+12", "log10_rate_constant_per_s": {"rev-vdW-DF2": [11.3, 11.5, 11.6], "r²SCAN+rVV10": [11.1, 11.3, 11.5], "optB88-vdW": [11.5, 11.6, 11.8], "RPBE": [10.4, 10.7, 11.0], "range": [1.1, 0.9, 0.8], "range_without_RPBE": [0.4, 0.3, 0.3]}}, "backward": {"rev-vdW-DF2_zero_point_change_to_the_top_eV": -0.01, "rev-vdW-DF2_prefactor_over_the_top_at_300_°C_per_s": "2.8e+12", "log10_rate_constant_per_s": {"rev-vdW-DF2": [-4.1, -1.2, 0.8], "r²SCAN+rVV10": [-6.7, -3.3, -1.0], "optB88-vdW": [-3.6, -0.8, 1.2], "RPBE": [-3.1, -0.4, 1.5], "range": [3.6, 2.9, 2.5], "range_without_RPBE": [3.1, 2.5, 2.2]}}, "from_the_gas": {"about": "Of an ideal gas that is trapped at every collision, and then either leaves or takes this step, on 15 sites a nm².", "collisions_per_site_and_s_at_10_Pa": [4500.0, 4100.0, 3800.0], "log10_chance_per_collision": {"rev-vdW-DF2": [-0.1, -0.4, -0.8], "r²SCAN+rVV10": [-0.1, -0.3, -0.7], "optB88-vdW": [0.0, -0.2, -0.5], "RPBE": [-11.0, -9.8, -8.9], "range": [11.0, 9.6, 8.4], "range_without_RPBE": [0.1, 0.2, 0.3]}}}, "in_rev-vdW-DF2": {"apart": {"SiF2I2*": "I to 1 Ni", "SiF2I*": "Si to 1 Si; I to 1 Ni", "I*": "I to 1 Ni and 2 Si"}, "along_the_path": {"before": {"eV_against_the_top_on_the_structures_mesh": -0.07, "parting_Si2–I5_Å": 2.48, "bonded": "I to 1 Ni"}, "top": {"eV_against_the_top_on_the_structures_mesh": 0.0, "parting_Si2–I5_Å": 2.53, "bonded": "I to 1 Ni (×2)"}, "after": {"eV_against_the_top_on_the_structures_mesh": -1.5, "parting_Si2–I5_Å": 4.17, "bonded": "Si to 1 Si; I to 1 Ni; I to 2 Ni and 1 Si"}}, "at_the_top": {"bonds_to_the_slab_Å": {"I4–Ni(s)": [2.8], "I5–Ni(s)": [2.71]}, "own_bonds_Å": {"F1–Si2": 1.59, "Si2–F3": 1.6, "Si2–I4": 2.51, "Si2–I5": 2.53}, "bader_charge_e": -0.02, "bader_charges_e": {"F1": -0.86, "Si2": 2.28, "F3": -0.84, "I4": -0.32, "I5": -0.28}, "work_function_eV": {"clean": 5.01, "with_it": 4.85}, "d_band_centre_of_the_bonded_atoms_when_clean_eV": -1.77, "largest_move_of_a_slab_atom_Å": 0.16, "wavenumbers_cm-1": "57i 20 29 33 47 58 76 117 141 158 178 328 382 817 892", "structure_Å": "F1 0.00 0.00 3.23; Si2 0.89 1.31 3.37; F3 1.01 1.58 4.95; I4 3.28 0.92 2.69; I5 -0.32 3.37 2.55; Ni(s) 3.84 0.17 0.06; Ni(s) -1.18 2.72 0.06"}}, "notes": ["SiF2I2* is taken as it lands from the gas, with no full bond from its Si to the slab. A form with one may be much lower, and may be the one in which it lands on another face.", "In RPBE the reactant lies above the free molecule at this structure, so that method's rates here mean little."], "run_times": ["a search for a fragment's poses with the learned potential PET-MAD (85 atoms): 680 s on 16 vCPUs (AMD EPYC).", "a search for a step's saddles with the learned potential PET-MAD (85 atoms): 1,956 s on 16 vCPUs (AMD EPYC).", "rev-vdW-DF2 search for a saddle and its ends in our DFT code, with the learned potential PET-MAD choosing the steps, 2 runs (85 atoms): 532 to 797 s each on 16 vCPUs (AMD EPYC).", "rev-vdW-DF2 relaxation of a slab in our DFT code (80 atoms): 40 s on 16 vCPUs (Intel Xeon).", "rev-vdW-DF2 single point on a slab in our DFT code, with a search for lower electronic states, 3 runs (80 to 85 atoms): 38 to 545 s each on 16 vCPUs (AMD EPYC, Intel Xeon).", "r²SCAN+rVV10 single point on a slab in our DFT code, with a search for lower electronic states, 2 runs (80 to 85 atoms): 155 to 477 s each on 16 vCPUs (AMD EPYC, Intel Xeon).", "optB88-vdW single point on a slab in our DFT code, with a search for lower electronic states, 2 runs (80 to 85 atoms): 35 to 187 s each on 16 vCPUs (AMD EPYC, Intel Xeon).", "RPBE single point on a slab in our DFT code, with a search for lower electronic states, 2 runs (80 to 85 atoms): 28 to 66 s each on 16 vCPUs (AMD EPYC).", "searches for saddles and their ends with a learned potential, and not DFT (85 atoms): 18 s on one shared H100.", "rev-vdW-DF2 force constants of an adsorbate by finite differences in our DFT code (85 atoms): 337 s on 16 vCPUs (AMD EPYC)."]}